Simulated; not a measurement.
{"formula": "CuAgZn2", "space_group": "I-4m2", "property": "plasma frequency and Fermi velocity", "method": {"name": "r²SCAN", "program": "The DFT code and BoltzTraP2 26.3.1", "known_error": "In our tests on 28 metals, its plasma frequencies missed the measured ones by 13% in the median and were mostly too high, most of all in the magnets Fe and FeSn, at 1.7 and 2.6 times the measured."}, "notes": ["BoltzTraP2 interpolated the bands from 330 irreducible k-points. The sums over the Fermi surface are at 300 K, without spin–orbit coupling. The plasma frequency is Drude's, unscreened. All electrons are taken to have one mean free path λ, which isn't calculated. Correlations that make electrons heavier are left out."], "caution": "The crystal's structure or ground state is in some doubt; see the notes after the results.", "values": {"plasma_frequency_eV": 8.43, "rms_fermi_velocity_1e5_m_per_s": 13.1, "resistivity_times_mean_free_path_1e-16_ohm_m2": 9.53, "lowest_plasma_frequency_eV": 6.9, "highest_plasma_frequency_eV": 9.1, "resistivity_times_mean_free_path_along_best_axis_1e-16_ohm_m2": 8.47, "resistivity_times_mean_free_path_along_worst_axis_1e-16_ohm_m2": 12.7}, "structure": {"cell": {"a": 3.735, "c": 8.058}, "sites": [["Cu", "2a", 0, 0, 0], ["Ag", "2c", 0, 0.5, 0.25], ["Zn", "2b", 0, 0, 0.5], ["Zn", "2d", 0, 0.5, 0.75]], "relaxed_in": "r²SCAN", "starting_structure": "a calculated one from the Alexandria database"}, "ground_state": {"method": "r²SCAN", "program": "dft", "energy_above_hull_meV_per_atom": 64, "magnetic_order": "none"}, "notes_on_the_results": {"notes": ["The plasma frequency is 9.10 eV in the ab plane and 6.90 along c, with a root mean square of 8.43. On their own k-mesh, these sums have 0.22 states per eV and atom at the Fermi level.", "The resistivity times λ is 8.47 × 10⁻¹⁶ Ω m² in the ab plane and 12.7 along c, with a harmonic mean of 9.53.", "The remaining notes are on the crystal's structure and ground state.", "Another structure of this formula, one from Alexandria in space group P4/mmm, lies 39 meV per atom below the crystal."]}, "run_times": {"this_property": ["r²SCAN single point with band energies, 3 runs (4 atoms, 864 k-points): from 7 s (bands at 153 k-points) to 16 s (bands at 320 k-points) on 4 vCPUs, summing to 33 s.", "BoltzTraP2, band interpolation and Boltzmann transport, 2 runs (4 atoms, 3 bands): 8 s (153 irreducible k-points) and 9 s (330 irreducible k-points) on 4 vCPUs (Intel Xeon).", "Together these used 3.3 vCPU-minutes."]}}